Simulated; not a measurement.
{"material": "monolayer TiS₃ on Bi(0001)", "family": "contacts to monolayer semiconductors", "design": {"channel": "TiS3", "contact": "Bi", "face": null}, "system": "monolayer TiS₃ on Bi(0001)", "channel": "TiS₃", "contact": "Bi", "contact_structure": "arsenic type", "contact_face": "(0001)", "method": "One unstrained sheet on a slab of the contact, relaxed in r²SCAN+rVV10 by our DFT code, with 0.1 eV of Gaussian smearing, from a structure that the learned potential PET-MAD had chosen and relaxed. The free sheet's HSE06 band edges, with spin–orbit shifts from r²SCAN in VASP, are placed by the electrostatic potential at the sheet's innermost atoms. The values are the cells' weighted mean.", "check_against_measurements": {"summary": "Against published spectra of 18 monolayers on clean conductors (such as those of Bruix et al.), hole barriers were 0.20 eV off (root mean square, and 0.64 at worst), and the change from one channel to another 0.13 eV off, while three monolayer transistors' electron barriers (Xing et al. and Liu et al.) were 0.16 to 0.63 eV under the calculated ones. The change from one contact to another is much less sure: in those spectra it was 0.23 eV off, no better than predicting no change (0.20), and in devices, mostly of thicker flakes that were calculated as one sheet, it was 0.34 eV off against 0.42, a gain that rests on one laboratory's series, with only 5 of 14 large calculated changes measured at half their size or more. One more measured contact gave no result, as its relaxation didn't settle. A later comparison, with one spectrum each of MoSSe, WSSe, PtTe₂, phosphorene, arsenene and PbI₂ (such as that of Sakano et al.), was worse: their hole barriers were 0.38 eV off (0.73 for phosphorene), and a change of channel 0.41 eV, against 0.73 for predicting none. Beyond those, only the dichalcogenides of Mo and W, PtSe₂, InSe and GaSe were compared. The other properties, the metallic compounds and most of the other contacts weren't.", "properties": {"electron barrier": {"bar": "missed, with an error of 0.23 eV in a change of contact in spectra, against 0.20 for predicting no change, though it met the bar in devices and, over all the spectra, for a change of channel", "least_change_taken_as_resolved": "0.45 eV"}, "hole barrier": {"bar": "missed, with an error of 0.23 eV in a change of contact in spectra, against 0.20 for predicting no change, though it met the bar in devices and, over all the spectra, for a change of channel", "least_change_taken_as_resolved": "0.45 eV"}}, "failed": {"a barrier's change between two contacts, against spectra": "an error in a change of 0.23 eV, against a bar of 0.40 and 0.20 for predicting no change, though it beat that against devices"}}, "limits": "This is an ideal, clean and static contact to an undoped sheet, unlike a metal that is evaporated straight onto one. The free sheet's edges are moved rigidly, which leaves out the contact's screening of the gap and the mixing of their states. Barriers read from transistors can be far lower. Only pure Fe, Co and Ni have spin, and no charge density wave is looked for, though a contact's free top layer can relax into one. The sheet can shift one thin slab's work function by up to about 0.3 eV.", "definitions": "The electron barrier is the sheet's conduction edge less the Fermi level, and the hole barrier the Fermi level less its valence edge. The spacing is between the two facing planes of atoms. The work of separation parts the two without letting either relax.", "free_sheet": {"structure": "ZrSe₃ type", "lattice_A": [3.401, 5.006], "ionisation_energy_eV": 5.817, "electron_affinity_eV": 4.702}, "values": {"electron_barrier_eV": 0.286, "hole_barrier_eV": 0.829, "work_function_of_slab_underside_eV": 4.309, "vacuum_level_change_on_adding_sheet_eV": 0.692, "rigid_work_of_separation_J_per_m2": 0.334, "spacing_between_outer_planes_A": 3.191}, "cells": [{"contact_thickness": "6 planes", "contact_strains": [0.0391, 0.0104], "area_A2": 204.31, "weight": 0.5, "values": {"electron_barrier_eV": 0.289, "hole_barrier_eV": 0.826, "work_function_of_slab_underside_eV": 4.319, "vacuum_level_change_on_adding_sheet_eV": 0.684, "rigid_work_of_separation_J_per_m2": 0.332, "spacing_between_outer_planes_A": 3.195}, "largest_force_eV_per_A": 0.011, "structure_from_learned_potential": {"cell_A": [[6.802, 10.012, 0.0], [-13.604, 10.012, 0.0], [0.0, 0.0, 32.632]], "symbols": ["Ti", "Ti", "S", "S", "S", "S", "S", "S", "Ti", "Ti", "S", "S", "S", "S", "S", "S", "Ti", "Ti", "S", "S", "S", "S", "S", "S", "Ti", "Ti", "S", "S", "S", "S", "S", "S", "Ti", "Ti", "S", "S", "S", "S", "S", "S", "Ti", "Ti", "S", "S", "S", "S", "S", "S", "Ti", "Ti", "S", "S", "S", "S", "S", "S", "Ti", "Ti", "S", "S", "S", "S", "S", "S", "Ti", "Ti", "S", "S", "S", "S", "S", "S", "Ti", "Ti", "S", "S", "S", "S", "S", "S", "Ti", "Ti", "S", "S", "S", "S", "S", "S", "Ti", "Ti", "S", "S", "S", "S", "S", "S", "Bi", "Bi", "Bi", "Bi", "Bi", "Bi", "Bi", "Bi", "Bi", "Bi", "Bi", "Bi", "Bi", "Bi", "Bi", "Bi", "Bi", "Bi", "Bi", "Bi", "Bi", "Bi", "Bi", "Bi", "Bi", "Bi", "Bi", "Bi", "Bi", "Bi", "Bi", "Bi", "Bi", "Bi", "Bi", "Bi", "Bi", "Bi", "Bi", "Bi", "Bi", "Bi", "Bi", "Bi", "Bi", "Bi", "Bi", "Bi", "Bi", "Bi", "Bi", "Bi", "Bi", "Bi", "Bi", "Bi", "Bi", "Bi", "Bi", "Bi", "Bi", "Bi", "Bi", "Bi", "Bi", "Bi"], "positions_A": [[-19.226, 24.81, 24.131], [-17.519, 27.316, 21.466], [-19.194, 26.271, 19.969], [-17.53, 25.823, 25.632], [-19.208, 28.309, 19.906], [-17.535, 28.802, 25.614], [-19.228, 27.318, 23.207], [-17.522, 24.811, 22.366], [-15.818, 19.798, 24.119], [-14.131, 22.305, 21.449], [-15.836, 21.326, 19.899], [-14.112, 20.806, 25.605], [-15.847, 23.365, 20.015], [-14.112, 23.781, 25.62], [-15.818, 22.297, 23.222], [-14.13, 19.803, 22.332], [-15.822, 24.806, 24.138], [-14.124, 27.315, 21.478], [-15.808, 26.322, 19.926], [-14.116, 25.814, 25.628], [-15.823, 28.364, 20.014], [-14.125, 28.796, 25.63], [-15.824, 27.308, 23.232], [-14.126, 24.809, 22.362], [-15.826, 29.815, 24.13], [-14.118, 32.324, 21.465], [-15.788, 31.314, 19.915], [-14.129, 30.83, 25.63], [-15.81, 33.356, 19.96], [-14.134, 33.807, 25.615], [-15.828, 32.318, 23.206], [-14.118, 29.817, 22.369], [-12.418, 19.8, 24.09], [-10.729, 22.305, 21.413], [-12.438, 21.269, 19.944], [-10.72, 20.812, 25.585], [-12.461, 23.309, 19.893], [-10.707, 23.778, 25.597], [-12.415, 22.304, 23.189], [-10.721, 19.803, 22.31], [-12.416, 24.805, 24.118], [-10.73, 27.312, 21.452], [-12.434, 26.264, 20.002], [-10.711, 25.812, 25.605], [-12.448, 28.304, 19.916], [-10.71, 28.788, 25.622], [-12.416, 27.313, 23.224], [-10.725, 24.807, 22.331], [-12.419, 29.813, 24.139], [-10.725, 32.319, 21.476], [-12.415, 31.267, 20.011], [-10.715, 30.821, 25.628], [-12.421, 33.306, 19.921], [-10.723, 33.801, 25.63], [-12.422, 32.322, 23.23], [-10.725, 29.814, 22.359], [-9.024, 14.798, 24.102], [-7.312, 17.306, 21.43], [-8.99, 16.29, 19.894], [-7.336, 15.817, 25.61], [-9.018, 18.33, 19.92], [-7.328, 18.787, 25.59], [-9.024, 17.3, 23.175], [-7.311, 14.8, 22.346], [-9.021, 19.802, 24.083], [-7.319, 22.309, 21.406], [-9.014, 21.305, 19.868], [-7.333, 20.821, 25.588], [-9.041, 23.343, 19.922], [-7.314, 23.784, 25.58], [-9.02, 22.3, 23.166], [-7.314, 19.805, 22.318], [-9.017, 24.804, 24.092], [-7.327, 27.313, 21.416], [-9.035, 26.325, 19.879], [-7.319, 25.817, 25.586], [-9.055, 28.363, 19.969], [-7.305, 28.785, 25.595], [-9.014, 27.303, 23.191], [-7.322, 24.809, 22.311], [-5.624, 19.806, 24.103], [-3.912, 22.312, 21.428], [-5.593, 21.274, 19.922], [-3.935, 20.823, 25.611], [-5.619, 23.312, 19.885], [-3.927, 23.793, 25.59], [-5.621, 22.31, 23.174], [-3.913, 19.806, 22.346], [-5.62, 24.809, 24.083], [-3.918, 27.315, 21.406], [-5.613, 26.282, 19.911], [-3.93, 25.826, 25.588], [-5.644, 28.321, 19.878], [-3.914, 28.791, 25.58], [-5.617, 27.312, 23.167], [-3.914, 24.811, 22.318], [-0.086, -0.089, 16.7], [-0.668, 4.471, 16.7], [-4.964, 6.282, 16.622], [-9.346, 8.129, 16.62], [3.024, 7.196, 16.659], [-1.252, 9.036, 16.669], [-5.62, 10.838, 16.623], [-9.991, 12.659, 16.633], [2.453, 11.749, 16.65], [-1.884, 13.59, 16.621], [-6.273, 15.38, 16.659], [-8.945, 15.101, 15.111], [4.077, 9.627, 15.121], [-0.215, 11.47, 15.11], [-4.581, 13.294, 15.11], [0.935, 2.348, 15.133], [-3.301, 4.173, 15.11], [-7.654, 6.025, 15.092], [-5.246, 17.834, 15.131], [0.364, 6.904, 15.13], [-3.917, 8.74, 15.115], [-8.313, 10.568, 15.089], [-7.833, 17.597, 12.624], [-1.649, 2.124, 12.624], [0.824, 13.956, 12.624], [-3.504, 15.776, 12.624], [2.061, 4.854, 12.624], [-2.267, 6.675, 12.624], [-6.596, 8.495, 12.624], [-10.925, 10.315, 12.624], [1.443, 9.405, 12.624], [-2.886, 11.226, 12.624], [-7.214, 13.046, 12.624], [-9.894, 12.742, 11.083], [3.092, 7.281, 11.083], [-1.237, 9.102, 11.083], [-5.565, 10.922, 11.083], [-13.604, 10.012, 11.083], [2.474, 11.832, 11.083], [-1.855, 13.653, 11.083], [-6.184, 15.473, 11.083], [-0.618, 4.551, 11.083], [-4.947, 6.371, 11.083], [-9.276, 8.192, 11.083], [-8.863, 15.17, 8.552], [4.122, 9.709, 8.552], [-0.206, 11.529, 8.552], [-4.535, 13.349, 8.552], [1.031, 2.427, 8.552], [-3.298, 4.248, 8.552], [-7.627, 6.068, 8.552], [-5.153, 17.9, 8.552], [0.412, 6.978, 8.552], [-3.916, 8.798, 8.552], [-8.245, 10.619, 8.552], [-10.925, 10.315, 7.0], [2.061, 4.854, 7.0], [-2.267, 6.675, 7.0], [-6.596, 8.495, 7.0], [-7.833, 17.597, 7.0], [1.443, 9.405, 7.0], [-2.886, 11.226, 7.0], [-7.214, 13.046, 7.0], [-1.649, 2.124, 7.0], [0.824, 13.956, 7.0], [-3.504, 15.776, 7.0]]}, "structure_after_dft": {"cell_A": [[6.802, 10.012, 0.0], [-13.604, 10.012, 0.0], [0.0, 0.0, 32.632]], "symbols": ["Ti", "Ti", "S", "S", "S", "S", "S", "S", "Ti", "Ti", "S", "S", "S", "S", "S", "S", "Ti", "Ti", "S", "S", "S", "S", "S", "S", "Ti", "Ti", "S", "S", "S", "S", "S", "S", "Ti", "Ti", "S", "S", "S", "S", "S", "S", "Ti", "Ti", "S", "S", "S", "S", "S", "S", "Ti", "Ti", "S", "S", "S", "S", "S", "S", "Ti", "Ti", "S", "S", "S", "S", "S", "S", "Ti", "Ti", "S", "S", "S", "S", "S", "S", "Ti", "Ti", "S", "S", "S", "S", "S", "S", "Ti", "Ti", "S", "S", "S", "S", "S", "S", "Ti", "Ti", "S", "S", "S", "S", "S", "S", "Bi", "Bi", "Bi", "Bi", "Bi", "Bi", "Bi", "Bi", "Bi", "Bi", "Bi", "Bi", "Bi", "Bi", "Bi", "Bi", "Bi", "Bi", "Bi", "Bi", "Bi", "Bi", "Bi", "Bi", "Bi", "Bi", "Bi", "Bi", "Bi", "Bi", "Bi", "Bi", "Bi", "Bi", "Bi", "Bi", "Bi", "Bi", "Bi", "Bi", "Bi", "Bi", "Bi", "Bi", "Bi", "Bi", "Bi", "Bi", "Bi", "Bi", "Bi", "Bi", "Bi", "Bi", "Bi", "Bi", "Bi", "Bi", "Bi", "Bi", "Bi", "Bi", "Bi", "Bi", "Bi", "Bi"], "positions_A": [[-19.226, 24.813, 24.068], [-17.509, 27.307, 21.411], [-19.199, 26.241, 19.953], [-17.523, 25.827, 25.57], [-19.194, 28.277, 19.815], [-17.538, 28.805, 25.55], [-19.229, 27.322, 23.157], [-17.52, 24.805, 22.302], [-15.815, 19.791, 24.051], [-14.131, 22.299, 21.389], [-15.84, 21.345, 19.805], [-14.103, 20.806, 25.535], [-15.834, 23.378, 19.994], [-14.11, 23.779, 25.559], [-15.815, 22.285, 23.173], [-14.13, 19.799, 22.258], [-15.82, 24.801, 24.075], [-14.123, 27.308, 21.416], [-15.821, 26.333, 19.838], [-14.105, 25.815, 25.563], [-15.811, 28.37, 19.983], [-14.127, 28.797, 25.571], [-15.821, 27.297, 23.186], [-14.126, 24.804, 22.293], [-15.825, 29.814, 24.066], [-14.112, 32.316, 21.408], [-15.801, 31.317, 19.845], [-14.122, 30.833, 25.568], [-15.8, 33.357, 19.923], [-14.138, 33.812, 25.553], [-15.826, 32.311, 23.16], [-14.117, 29.811, 22.303], [-12.416, 19.798, 24.015], [-10.729, 22.303, 21.355], [-12.437, 21.252, 19.907], [-10.716, 20.816, 25.509], [-12.442, 23.291, 19.806], [-10.702, 23.778, 25.531], [-12.413, 22.308, 23.136], [-10.72, 19.799, 22.235], [-12.414, 24.802, 24.05], [-10.734, 27.306, 21.391], [-12.44, 26.245, 19.973], [-10.702, 25.814, 25.532], [-12.432, 28.282, 19.824], [-10.708, 28.786, 25.561], [-12.415, 27.318, 23.174], [-10.725, 24.803, 22.258], [-12.418, 29.812, 24.075], [-10.723, 32.312, 21.418], [-12.418, 31.242, 19.996], [-10.705, 30.822, 25.563], [-12.41, 33.277, 19.827], [-10.725, 33.802, 25.571], [-12.421, 32.328, 23.184], [-10.724, 29.81, 22.292], [-9.023, 14.799, 24.033], [-7.306, 17.3, 21.37], [-8.998, 16.294, 19.822], [-7.333, 15.824, 25.546], [-9.008, 18.334, 19.864], [-7.33, 18.791, 25.522], [-9.022, 17.296, 23.12], [-7.308, 14.794, 22.277], [-9.019, 19.8, 24.008], [-7.314, 22.302, 21.34], [-9.025, 21.315, 19.79], [-7.331, 20.827, 25.518], [-9.028, 23.354, 19.873], [-7.312, 23.786, 25.51], [-9.014, 22.296, 23.108], [-7.31, 19.801, 22.241], [-9.014, 24.799, 24.017], [-7.326, 27.304, 21.35], [-9.044, 26.345, 19.778], [-7.314, 25.821, 25.512], [-9.043, 28.379, 19.941], [-7.301, 28.782, 25.528], [-9.01, 27.293, 23.134], [-7.32, 24.806, 22.231], [-5.623, 19.809, 24.034], [-3.901, 22.301, 21.375], [-5.595, 21.249, 19.882], [-3.932, 20.829, 25.547], [-5.595, 23.286, 19.798], [-3.928, 23.797, 25.52], [-5.625, 22.311, 23.119], [-3.91, 19.801, 22.279], [-5.62, 24.81, 24.007], [-3.912, 27.309, 21.346], [-5.612, 26.263, 19.859], [-3.93, 25.832, 25.516], [-5.627, 28.302, 19.792], [-3.911, 28.793, 25.511], [-5.617, 27.313, 23.108], [-3.911, 24.807, 22.245], [-0.087, -0.071, 16.735], [-0.658, 4.505, 16.746], [-4.953, 6.304, 16.651], [-9.338, 8.14, 16.63], [3.032, 7.218, 16.671], [-1.239, 9.069, 16.702], [-5.611, 10.845, 16.644], [-9.982, 12.682, 16.649], [2.462, 11.767, 16.671], [-1.872, 13.614, 16.648], [-6.272, 15.389, 16.682], [-8.937, 15.125, 15.092], [4.089, 9.652, 15.107], [-0.202, 11.496, 15.103], [-4.569, 13.312, 15.108], [0.93, 2.374, 15.137], [-3.281, 4.197, 15.115], [-7.634, 6.045, 15.084], [-5.249, 17.854, 15.126], [0.367, 6.929, 15.125], [-3.894, 8.759, 15.109], [-8.302, 10.592, 15.081], [-7.833, 17.597, 12.713], [-1.649, 2.124, 12.713], [0.824, 13.956, 12.713], [-3.504, 15.776, 12.713], [2.061, 4.854, 12.713], [-2.267, 6.675, 12.713], [-6.596, 8.495, 12.713], [-10.925, 10.315, 12.713], [1.443, 9.405, 12.713], [-2.886, 11.226, 12.713], [-7.214, 13.046, 12.713], [-9.894, 12.742, 11.158], [3.092, 7.281, 11.158], [-1.237, 9.102, 11.158], [-5.565, 10.922, 11.158], [-13.604, 10.012, 11.158], [2.474, 11.832, 11.158], [-1.855, 13.653, 11.158], [-6.184, 15.473, 11.158], [-0.618, 4.551, 11.158], [-4.947, 6.371, 11.158], [-9.276, 8.192, 11.158], [-8.863, 15.17, 8.759], [4.122, 9.709, 8.759], [-0.206, 11.529, 8.759], [-4.535, 13.349, 8.759], [1.031, 2.427, 8.759], [-3.298, 4.248, 8.759], [-7.627, 6.068, 8.759], [-5.153, 17.9, 8.759], [0.412, 6.978, 8.759], [-3.916, 8.798, 8.759], [-8.245, 10.619, 8.759], [-10.925, 10.315, 7.186], [2.061, 4.854, 7.186], [-2.267, 6.675, 7.186], [-6.596, 8.495, 7.186], [-7.833, 17.597, 7.186], [1.443, 9.405, 7.186], [-2.886, 11.226, 7.186], [-7.214, 13.046, 7.186], [-1.649, 2.124, 7.186], [0.824, 13.956, 7.186], [-3.504, 15.776, 7.186]]}}, {"contact_thickness": "8 planes", "contact_strains": [0.0391, 0.0104], "area_A2": 204.31, "weight": 0.5, "values": {"electron_barrier_eV": 0.283, "hole_barrier_eV": 0.833, "work_function_of_slab_underside_eV": 4.299, "vacuum_level_change_on_adding_sheet_eV": 0.7, "rigid_work_of_separation_J_per_m2": 0.336, "spacing_between_outer_planes_A": 3.187}, "largest_force_eV_per_A": 0.005, "structure_from_learned_potential": {"cell_A": [[6.802, 10.012, 0.0], [-13.604, 10.012, 0.0], [0.0, 0.0, 36.639]], "symbols": ["Ti", "Ti", "S", "S", "S", "S", "S", "S", "Ti", "Ti", "S", "S", "S", "S", "S", "S", "Ti", "Ti", "S", "S", "S", "S", "S", "S", "Ti", "Ti", "S", "S", "S", "S", "S", "S", "Ti", "Ti", "S", "S", "S", "S", "S", "S", "Ti", "Ti", "S", "S", "S", "S", "S", "S", "Ti", "Ti", "S", "S", "S", "S", "S", "S", "Ti", "Ti", "S", "S", "S", "S", "S", "S", "Ti", "Ti", "S", "S", "S", "S", "S", "S", "Ti", "Ti", "S", "S", "S", "S", "S", "S", "Ti", "Ti", "S", "S", "S", "S", "S", "S", "Ti", "Ti", "S", "S", "S", "S", "S", "S", "Bi", "Bi", "Bi", "Bi", "Bi", "Bi", "Bi", "Bi", "Bi", "Bi", "Bi", "Bi", "Bi", "Bi", "Bi", "Bi", "Bi", "Bi", "Bi", "Bi", "Bi", "Bi", "Bi", "Bi", "Bi", "Bi", "Bi", "Bi", "Bi", "Bi", "Bi", "Bi", "Bi", "Bi", "Bi", "Bi", "Bi", "Bi", "Bi", "Bi", "Bi", "Bi", "Bi", "Bi", "Bi", "Bi", "Bi", "Bi", "Bi", "Bi", "Bi", "Bi", "Bi", "Bi", "Bi", "Bi", "Bi", "Bi", "Bi", "Bi", "Bi", "Bi", "Bi", "Bi", "Bi", "Bi", "Bi", "Bi", "Bi", "Bi", "Bi", "Bi", "Bi", "Bi", "Bi", "Bi", "Bi", "Bi", "Bi", "Bi", "Bi", "Bi", "Bi", "Bi", "Bi", "Bi", "Bi", "Bi"], "positions_A": [[-19.221, 24.808, 28.138], [-17.511, 27.313, 25.47], [-19.186, 26.266, 23.972], [-17.524, 25.821, 29.639], [-19.197, 28.304, 23.906], [-17.533, 28.801, 29.619], [-19.223, 27.315, 27.209], [-17.515, 24.808, 26.374], [-15.81, 19.793, 28.123], [-14.125, 22.303, 25.452], [-15.832, 21.324, 23.904], [-14.101, 20.801, 29.608], [-15.841, 23.363, 24.019], [-14.103, 23.776, 29.626], [-15.81, 22.294, 27.228], [-14.124, 19.8, 26.333], [-15.815, 24.803, 28.147], [-14.118, 27.312, 25.484], [-15.802, 26.317, 23.932], [-14.106, 25.81, 29.636], [-15.814, 28.359, 24.018], [-14.12, 28.794, 29.639], [-15.818, 27.306, 27.238], [-14.12, 24.806, 26.369], [-15.82, 29.813, 28.137], [-14.11, 32.32, 25.469], [-15.78, 31.309, 23.918], [-14.123, 30.828, 29.638], [-15.798, 33.35, 23.96], [-14.132, 33.807, 29.62], [-15.823, 32.316, 27.208], [-14.111, 29.814, 26.377], [-12.41, 19.796, 28.088], [-10.723, 22.303, 25.41], [-12.436, 21.269, 23.942], [-10.712, 20.809, 29.582], [-12.455, 23.31, 23.895], [-10.696, 23.773, 29.598], [-12.406, 22.301, 27.189], [-10.715, 19.8, 26.305], [-12.408, 24.801, 28.123], [-10.725, 27.31, 25.455], [-12.43, 26.264, 24.005], [-10.7, 25.806, 29.608], [-12.442, 28.304, 23.922], [-10.701, 28.783, 29.628], [-12.408, 27.31, 27.23], [-10.72, 24.805, 26.332], [-12.412, 29.81, 28.148], [-10.718, 32.316, 25.482], [-12.408, 31.264, 24.016], [-10.705, 30.816, 29.636], [-12.411, 33.304, 23.926], [-10.718, 33.799, 29.639], [-12.416, 32.319, 27.238], [-10.719, 29.812, 26.366], [-9.019, 14.796, 28.102], [-7.305, 17.302, 25.429], [-8.983, 16.285, 23.891], [-7.333, 15.816, 29.613], [-9.007, 18.325, 23.914], [-7.324, 18.786, 29.589], [-9.018, 17.297, 27.171], [-7.303, 14.796, 26.349], [-9.015, 19.799, 28.079], [-7.312, 22.305, 25.401], [-9.01, 21.302, 23.864], [-7.328, 20.82, 29.585], [-9.034, 23.34, 23.917], [-7.307, 23.78, 29.577], [-9.012, 22.297, 27.161], [-7.306, 19.802, 26.314], [-9.009, 24.8, 28.089], [-7.321, 27.31, 25.413], [-9.033, 26.323, 23.879], [-7.311, 25.814, 29.583], [-9.05, 28.361, 23.969], [-7.295, 28.78, 29.596], [-9.006, 27.3, 27.191], [-7.316, 24.806, 26.306], [-5.618, 19.804, 28.103], [-3.903, 22.308, 25.426], [-5.586, 21.269, 23.919], [-3.932, 20.823, 29.614], [-5.608, 23.308, 23.88], [-3.923, 23.792, 29.588], [-5.616, 22.307, 27.17], [-3.905, 19.803, 26.348], [-5.614, 24.806, 28.079], [-3.911, 27.312, 25.4], [-5.609, 26.281, 23.905], [-3.926, 25.825, 29.585], [-5.637, 28.32, 23.875], [-3.907, 28.787, 29.577], [-5.61, 27.309, 27.162], [-3.906, 24.808, 26.314], [-0.085, -0.088, 20.703], [-0.669, 4.472, 20.7], [-4.964, 6.284, 20.627], [-9.346, 8.127, 20.626], [3.024, 7.196, 20.659], [-1.253, 9.037, 20.673], [-5.62, 10.838, 20.63], [-9.991, 12.658, 20.639], [2.452, 11.751, 20.652], [-1.886, 13.591, 20.628], [-6.273, 15.379, 20.666], [-8.945, 15.098, 19.111], [4.077, 9.629, 19.12], [-0.218, 11.472, 19.111], [-4.582, 13.293, 19.112], [0.936, 2.348, 19.132], [-3.304, 4.174, 19.108], [-7.655, 6.024, 19.094], [-5.246, 17.831, 19.131], [0.362, 6.906, 19.128], [-3.92, 8.741, 19.115], [-8.313, 10.566, 19.091], [-7.833, 17.597, 16.639], [-1.649, 2.124, 16.639], [0.824, 13.956, 16.639], [-3.504, 15.776, 16.639], [2.061, 4.854, 16.639], [-2.267, 6.675, 16.639], [-6.596, 8.495, 16.639], [-10.925, 10.315, 16.639], [1.443, 9.405, 16.639], [-2.886, 11.226, 16.639], [-7.214, 13.046, 16.639], [-9.894, 12.742, 15.096], [3.092, 7.281, 15.096], [-1.237, 9.102, 15.096], [-5.565, 10.922, 15.096], [-13.604, 10.012, 15.096], [2.474, 11.832, 15.096], [-1.855, 13.653, 15.096], [-6.184, 15.473, 15.096], [-0.618, 4.551, 15.096], [-4.947, 6.371, 15.096], [-9.276, 8.192, 15.096], [-8.863, 15.17, 12.619], [4.122, 9.709, 12.619], [-0.206, 11.529, 12.619], [-4.535, 13.349, 12.619], [1.031, 2.427, 12.619], [-3.298, 4.248, 12.619], [-7.627, 6.068, 12.619], [-5.153, 17.9, 12.619], [0.412, 6.978, 12.619], [-3.916, 8.798, 12.619], [-8.245, 10.619, 12.619], [-10.925, 10.315, 11.078], [2.061, 4.854, 11.078], [-2.267, 6.675, 11.078], [-6.596, 8.495, 11.078], [-7.833, 17.597, 11.078], [1.443, 9.405, 11.078], [-2.886, 11.226, 11.078], [-7.214, 13.046, 11.078], [-1.649, 2.124, 11.078], [0.824, 13.956, 11.078], [-3.504, 15.776, 11.078], [-9.894, 12.742, 8.556], [3.092, 7.281, 8.556], [-1.237, 9.102, 8.556], [-5.565, 10.922, 8.556], [-13.604, 10.012, 8.556], [2.474, 11.832, 8.556], [-1.855, 13.653, 8.556], [-6.184, 15.473, 8.556], [-0.618, 4.551, 8.556], [-4.947, 6.371, 8.556], [-9.276, 8.192, 8.556], [-5.153, 17.9, 7.0], [1.031, 2.427, 7.0], [-3.298, 4.248, 7.0], [-7.627, 6.068, 7.0], [-8.863, 15.17, 7.0], [0.412, 6.978, 7.0], [-3.916, 8.798, 7.0], [-8.245, 10.619, 7.0], [4.122, 9.709, 7.0], [-0.206, 11.529, 7.0], [-4.535, 13.349, 7.0]]}, "structure_after_dft": {"cell_A": [[6.802, 10.012, 0.0], [-13.604, 10.012, 0.0], [0.0, 0.0, 36.639]], "symbols": ["Ti", "Ti", "S", "S", "S", "S", "S", "S", "Ti", "Ti", "S", "S", "S", "S", "S", "S", "Ti", "Ti", "S", "S", "S", "S", "S", "S", "Ti", "Ti", "S", "S", "S", "S", "S", "S", "Ti", "Ti", "S", "S", "S", "S", "S", "S", "Ti", "Ti", "S", "S", "S", "S", "S", "S", "Ti", "Ti", "S", "S", "S", "S", "S", "S", "Ti", "Ti", "S", "S", "S", "S", "S", "S", "Ti", "Ti", "S", "S", "S", "S", "S", "S", "Ti", "Ti", "S", "S", "S", "S", "S", "S", "Ti", "Ti", "S", "S", "S", "S", "S", "S", "Ti", "Ti", "S", "S", "S", "S", "S", "S", "Bi", "Bi", "Bi", "Bi", "Bi", "Bi", "Bi", "Bi", "Bi", "Bi", "Bi", "Bi", "Bi", "Bi", "Bi", "Bi", "Bi", "Bi", "Bi", "Bi", "Bi", "Bi", "Bi", "Bi", "Bi", "Bi", "Bi", "Bi", "Bi", "Bi", "Bi", "Bi", "Bi", "Bi", "Bi", "Bi", "Bi", "Bi", "Bi", "Bi", "Bi", "Bi", "Bi", "Bi", "Bi", "Bi", "Bi", "Bi", "Bi", "Bi", "Bi", "Bi", "Bi", "Bi", "Bi", "Bi", "Bi", "Bi", "Bi", "Bi", "Bi", "Bi", "Bi", "Bi", "Bi", "Bi", "Bi", "Bi", "Bi", "Bi", "Bi", "Bi", "Bi", "Bi", "Bi", "Bi", "Bi", "Bi", "Bi", "Bi", "Bi", "Bi", "Bi", "Bi", "Bi", "Bi", "Bi", "Bi"], "positions_A": [[-19.219, 24.807, 28.036], [-17.502, 27.304, 25.379], [-19.191, 26.238, 23.92], [-17.516, 25.821, 29.538], [-19.187, 28.274, 23.783], [-17.531, 28.8, 29.518], [-19.222, 27.318, 27.125], [-17.513, 24.801, 26.27], [-15.808, 19.786, 28.019], [-14.124, 22.296, 25.358], [-15.833, 21.34, 23.775], [-14.096, 20.8, 29.504], [-15.827, 23.374, 23.961], [-14.103, 23.774, 29.527], [-15.808, 22.281, 27.141], [-14.122, 19.794, 26.226], [-15.813, 24.796, 28.043], [-14.116, 27.304, 25.386], [-15.814, 26.328, 23.808], [-14.098, 25.81, 29.532], [-15.803, 28.365, 23.951], [-14.12, 28.792, 29.539], [-15.814, 27.293, 27.154], [-14.119, 24.8, 26.262], [-15.818, 29.809, 28.034], [-14.105, 32.313, 25.376], [-15.794, 31.314, 23.813], [-14.115, 30.828, 29.536], [-15.792, 33.354, 23.89], [-14.131, 33.807, 29.52], [-15.819, 32.307, 27.127], [-14.11, 29.807, 26.271], [-12.409, 19.792, 27.984], [-10.722, 22.3, 25.324], [-12.43, 21.249, 23.876], [-10.709, 20.811, 29.478], [-12.436, 23.288, 23.774], [-10.694, 23.773, 29.5], [-12.406, 22.303, 27.105], [-10.713, 19.795, 26.203], [-12.407, 24.796, 28.018], [-10.727, 27.303, 25.36], [-12.433, 26.242, 23.942], [-10.696, 25.809, 29.501], [-12.425, 28.279, 23.794], [-10.701, 28.781, 29.529], [-12.408, 27.313, 27.143], [-10.718, 24.799, 26.227], [-12.411, 29.807, 28.044], [-10.716, 32.309, 25.387], [-12.411, 31.239, 23.964], [-10.698, 30.817, 29.531], [-12.404, 33.274, 23.796], [-10.718, 33.797, 29.539], [-12.414, 32.324, 27.153], [-10.718, 29.805, 26.26], [-9.016, 14.794, 28.0], [-7.299, 17.297, 25.338], [-8.991, 16.292, 23.789], [-7.327, 15.819, 29.514], [-9.002, 18.332, 23.833], [-7.322, 18.786, 29.49], [-9.015, 17.292, 27.088], [-7.301, 14.79, 26.245], [-9.012, 19.795, 27.976], [-7.307, 22.3, 25.307], [-9.018, 21.313, 23.756], [-7.324, 20.821, 29.486], [-9.022, 23.352, 23.842], [-7.304, 23.78, 29.478], [-9.007, 22.292, 27.076], [-7.304, 19.797, 26.208], [-9.006, 24.794, 27.985], [-7.319, 27.301, 25.318], [-9.038, 26.341, 23.746], [-7.308, 25.815, 29.481], [-9.037, 28.376, 23.91], [-7.294, 28.777, 29.497], [-9.003, 27.289, 27.103], [-7.313, 24.802, 26.199], [-5.616, 19.804, 28.001], [-3.894, 22.298, 25.343], [-5.587, 21.246, 23.848], [-3.926, 20.823, 29.515], [-5.588, 23.284, 23.766], [-3.921, 23.792, 29.488], [-5.617, 22.307, 27.086], [-3.903, 19.797, 26.246], [-5.612, 24.805, 27.975], [-3.905, 27.306, 25.314], [-5.605, 26.26, 23.826], [-3.923, 25.827, 29.485], [-5.62, 28.298, 23.76], [-3.904, 28.788, 29.479], [-5.61, 27.309, 27.076], [-3.904, 24.803, 26.213], [-0.087, -0.072, 20.711], [-0.656, 4.506, 20.722], [-4.949, 6.306, 20.627], [-9.338, 8.143, 20.606], [3.033, 7.219, 20.647], [-1.236, 9.072, 20.678], [-5.611, 10.847, 20.62], [-9.983, 12.684, 20.625], [2.465, 11.77, 20.646], [-1.87, 13.618, 20.624], [-6.273, 15.389, 20.658], [-8.938, 15.126, 19.067], [4.089, 9.653, 19.081], [-0.199, 11.5, 19.078], [-4.567, 13.313, 19.083], [0.93, 2.373, 19.112], [-3.278, 4.199, 19.09], [-7.632, 6.049, 19.061], [-5.25, 17.854, 19.101], [0.368, 6.931, 19.1], [-3.891, 8.762, 19.084], [-8.302, 10.594, 19.057], [-7.833, 17.597, 16.694], [-1.649, 2.124, 16.694], [0.824, 13.956, 16.694], [-3.504, 15.776, 16.694], [2.061, 4.854, 16.694], [-2.267, 6.675, 16.694], [-6.596, 8.495, 16.694], [-10.925, 10.315, 16.694], [1.443, 9.405, 16.694], [-2.886, 11.226, 16.694], [-7.214, 13.046, 16.694], [-9.894, 12.742, 15.135], [3.092, 7.281, 15.135], [-1.237, 9.102, 15.135], [-5.565, 10.922, 15.135], [-13.604, 10.012, 15.135], [2.474, 11.832, 15.135], [-1.855, 13.653, 15.135], [-6.184, 15.473, 15.135], [-0.618, 4.551, 15.135], [-4.947, 6.371, 15.135], [-9.276, 8.192, 15.135], [-8.863, 15.17, 12.774], [4.122, 9.709, 12.774], [-0.206, 11.529, 12.774], [-4.535, 13.349, 12.774], [1.031, 2.427, 12.774], [-3.298, 4.248, 12.774], [-7.627, 6.068, 12.774], [-5.153, 17.9, 12.774], [0.412, 6.978, 12.774], [-3.916, 8.798, 12.774], [-8.245, 10.619, 12.774], [-10.925, 10.315, 11.216], [2.061, 4.854, 11.216], [-2.267, 6.675, 11.216], [-6.596, 8.495, 11.216], [-7.833, 17.597, 11.216], [1.443, 9.405, 11.216], [-2.886, 11.226, 11.216], [-7.214, 13.046, 11.216], [-1.649, 2.124, 11.216], [0.824, 13.956, 11.216], [-3.504, 15.776, 11.216], [-9.894, 12.742, 8.822], [3.092, 7.281, 8.822], [-1.237, 9.102, 8.822], [-5.565, 10.922, 8.822], [-13.604, 10.012, 8.822], [2.474, 11.832, 8.822], [-1.855, 13.653, 8.822], [-6.184, 15.473, 8.822], [-0.618, 4.551, 8.822], [-4.947, 6.371, 8.822], [-9.276, 8.192, 8.822], [-5.153, 17.9, 7.248], [1.031, 2.427, 7.248], [-3.298, 4.248, 7.248], [-7.627, 6.068, 7.248], [-8.863, 15.17, 7.248], [0.412, 6.978, 7.248], [-3.916, 8.798, 7.248], [-8.245, 10.619, 7.248], [4.122, 9.709, 7.248], [-0.206, 11.529, 7.248], [-4.535, 13.349, 7.248]]}}], "notes_on_the_results": {"notes": ["in the slab's own method the sheet's conduction edge lies at −0.08 eV from the Fermi level, so with 0.1 eV of smearing electrons enter that band and hold the Fermi level there; the electron barrier uses HSE06's edge with its spin–orbit shift, which lies at +0.37 eV from that one"]}, "run_times": ["starting structure from the learned potential PET-MAD, 2 runs (162 to 184 atoms): 71 to 88 s each on 16 vCPUs (AMD EPYC).", "r²SCAN+rVV10 relaxation in our DFT code, 2 runs (162 to 184 atoms): 1,834 to 3,997 s each on 60 vCPUs (Intel Xeon).", "r²SCAN+rVV10 single point in our DFT code, 2 runs (162 to 184 atoms): 234 to 554 s each on 60 vCPUs (AMD EPYC, Intel Xeon).", "r²SCAN+rVV10 single points on the whole and its two parts in our DFT code, 2 runs (162 to 184 atoms): 377 to 646 s each on 60 vCPUs (AMD EPYC, Intel Xeon)."]}